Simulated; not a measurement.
{"formula": "Ti2CAs", "space_group": "P6_3/mmc", "property": "plasma frequency and Fermi velocity", "method": {"name": "r²SCAN", "program": "The DFT code and BoltzTraP2 26.3.1", "known_error": "In our tests on 28 metals, its plasma frequencies missed the measured ones by 13% in the median and were mostly too high, most of all in the magnets Fe and FeSn, at 1.7 and 2.6 times the measured."}, "notes": ["BoltzTraP2 interpolated the bands from 176 irreducible k-points. The sums over the Fermi surface are at 300 K, without spin–orbit coupling. The plasma frequency is Drude's, unscreened. All electrons are taken to have one mean free path λ, which isn't calculated. Correlations that make electrons heavier are left out."], "structure": {"cell": {"a": 3.204, "c": 11.931}, "sites": [["Ti", "4f", "1/3", "2/3", 0.5951], ["C", "2a", 0, 0, 0], ["As", "2c", "1/3", "2/3", 0.25]], "relaxed_in": "r²SCAN", "starting_structure": "a calculated one, made by putting other elements into a structure from the Materials Project or the Crystallography Open Database and relaxing it with the learned potential PET-OMat"}, "values": {"plasma_frequency_eV": 4.17, "rms_fermi_velocity_1e5_m_per_s": 3.7, "resistivity_times_mean_free_path_1e-16_ohm_m2": 11.2, "lowest_plasma_frequency_eV": 3.72, "highest_plasma_frequency_eV": 4.95, "resistivity_times_mean_free_path_along_best_axis_1e-16_ohm_m2": 7.43, "resistivity_times_mean_free_path_along_worst_axis_1e-16_ohm_m2": 14.9}, "ground_state": {"method": "r²SCAN", "program": "dft", "energy_above_hull_meV_per_atom": 14, "magnetic_order": "none"}, "notes_on_the_results": {"notes": ["The plasma frequency is 3.72 eV in the ab plane and 4.95 along c, with a root mean square of 4.17. On their own k-mesh, these sums have 0.65 states per eV and atom at the Fermi level.", "The resistivity times λ is 14.9 × 10⁻¹⁶ Ω m² in the ab plane and 7.43 along c, with a harmonic mean of 11.2."]}, "run_times": {"this_property": ["r²SCAN single point with band energies, 2 runs (8 atoms, 576 k-points): 14 s (bands at 81 k-points) and 15 s (bands at 176 k-points) on 4 vCPUs (AMD EPYC).", "r²SCAN single point with band energies (8 atoms, 576 k-points, bands at 320 k-points): 11 s on 16 vCPUs (AMD EPYC).", "BoltzTraP2, band interpolation and Boltzmann transport, 2 runs (8 atoms, 7 bands): 4 s (81 irreducible k-points) and 5 s (176 irreducible k-points) on 4 vCPUs (AMD EPYC).", "Together these used 5.5 vCPU-minutes."]}}